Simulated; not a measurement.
{"formula": "Rb2UPuSe4", "space_group": "P2/m", "property": "plasma frequency and Fermi velocity", "method": {"name": "r²SCAN+rVV10", "program": "The DFT code and BoltzTraP2 26.3.1", "known_error": "In our tests on 28 metals, its plasma frequencies missed the measured ones by 13% in the median and were mostly too high, most of all in the magnets Fe and FeSn, at 1.7 and 2.6 times the measured."}, "notes": ["BoltzTraP2 interpolated the bands from 612 irreducible k-points. The sums over the Fermi surface are at 300 K, without spin–orbit coupling. The plasma frequency is Drude's, unscreened. All electrons are taken to have one mean free path λ, which isn't calculated. Correlations that make electrons heavier are left out.", "In reality an actinide's 5f bands are much changed by spin–orbit coupling and by correlation, which are left out, so these figures are only a rough guide wherever those bands reach the Fermi level.", "These are the figures of the magnetic order that is given, and can change much with that order.", "The remaining notes are on the crystal's structure and ground state.", "A partly filled 5f shell has several states in r²SCAN, and a calculation can end in one that is up to 0.1 eV per atom above the lowest, with another gap and another ranking of the magnetic orders.", "The ground state's moments on uranium and plutonium are the spins alone, without the orbital moments that spin–orbit coupling brings. The real moments on uranium and plutonium, and their order, may be quite different, or they may vanish.", "r²SCAN puts the filled 5f levels of uranium and plutonium too high and the empty ones too low, which can close a gap, and then makes its magnetic order unreliable.", "r²SCAN+rVV10 can give a metal moments that are too large, or that the real one lacks, and can choose the wrong order."], "caution": "Some of these results are doubtful; see the notes after them.", "structure": {"cell": {"a": 7.507, "b": 4.312, "c": 8.263, "beta": 107.63}, "sites": [["Rb", "1a", 0, 0, 0], ["Rb", "1e", 0.5, 0.5, 0], ["U", "1f", 0, 0.5, 0.5], ["Pu", "1g", 0.5, 0, 0.5], ["Se", "2m", 0.2312, 0, 0.7006], ["Se", "2n", 0.2652, 0.5, 0.2993]], "relaxed_in": "r²SCAN+rVV10", "starting_structure": "a calculated one from the Alexandria database"}, "values": {"plasma_frequency_eV": 0.76, "rms_fermi_velocity_1e5_m_per_s": 1.48, "resistivity_times_mean_free_path_1e-16_ohm_m2": 159, "lowest_plasma_frequency_eV": 0.07, "highest_plasma_frequency_eV": 1.28, "resistivity_times_mean_free_path_along_best_axis_1e-16_ohm_m2": 64.4, "resistivity_times_mean_free_path_along_worst_axis_1e-16_ohm_m2": null, "spin_polarisation_of_current_percent": 100}, "ground_state": {"method": "r²SCAN+rVV10", "program": "dft", "energy_above_hull_meV_per_atom": 0, "magnetic_order": "ferromagnetic"}, "notes_on_the_results": {"notes": ["The plasma frequency is 1.28 eV along b, 0.34 along a and 0.07 normal to the ab plane, with a root mean square of 0.76.", "The resistivity times λ is 64.4 × 10⁻¹⁶ Ω m² along b, 308 along a and 7400 normal to the ab plane, with a harmonic mean of 159. A product of over 999 isn't given as a value, since it is only rough, and the k-mesh's noise can make it far too low.", "The mean plasma frequency is 0.76 eV for the majority spin and 0.00 eV for the minority spin, which add in squares. In these sums the two spins have 0.33 and 0.00 states per eV and atom. With one relaxation time, the current's spin polarisation is 100%, in favour of the majority spin.", "A plasma frequency under 0.2 eV may be mostly the k-mesh's noise.", "Its free electrons move almost only along one direction. Such a metal often opens a gap by a Peierls distortion, which needs a larger cell or less symmetry than the relaxation allows.", "In this method it has few carriers, whose number rests on a slight overlap of the bands, so these figures are only rough.", "The remaining notes are on the crystal's structure and ground state.", "Spin–orbit coupling takes the ground state's density of states at the Fermi level from 0.30 to 0.22 per eV per atom."]}, "run_times": {"this_property": ["r²SCAN+rVV10 single point with band energies, 8 runs (8 atoms, 360 k-points, spin-polarised): from 8.4 min to 17 min (both of those: bands at 612 k-points) on 16 vCPUs (Intel Xeon), summing to 1.7 h.", "BoltzTraP2, band interpolation and Boltzmann transport, 3 runs (8 atoms, 7 bands): from 3 s (88 irreducible k-points) to 4 s (612 irreducible k-points) on 4 vCPUs (AMD EPYC), summing to 10 s.", "Together these used 28 vCPU-hours."]}}